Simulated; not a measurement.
{"formula": "Al2GeO4F2", "space_group": "Pnma", "property": "surface energy and band edges", "of": {"face": "(1 0 0)", "termination": "half a plane of O2F4, with 2 Al at 1.06 Å beneath it as cut"}, "method": {"name": "r²SCAN on a slab, with HSE06 for the band edges that are marked so", "program": "dft", "known_error": "In our tests on ten faces, ionisation energies were on average 0.4 eV off in HSE06 and 0.8 in r²SCAN, and up to 1.1 and 1.7 too low (MgO), and seven faces' affinities 0.3 and 0.4 eV off on average, and up to 0.9 and 1.2; the surface energy is untested."}, "notes": ["The band edges are the crystal's own, and leave out the face's states in the gap.", "The cut leaves half of one plane on each side, and a face that ends in a whole plane can have very different values.", "The cut breaks 9.9 Al–F (1.82 to 1.83 Å) and 4.9 Ge–O (1.76 Å) bonds per nm², for the two new faces together.", "The slab is bare and stoichiometric. A learned potential (PET-OMat) chose its cut and starting positions, from which r²SCAN relaxed it, with its middle held. A reconstruction may have been missed.", "The remaining notes are on the crystal's structure and ground state.", "The gap in r²SCAN is typically 20 to 30% too narrow, by our tests."], "caution": "Some of these results are doubtful; see the notes after them.", "structure": {"cell": {"a": 8.988, "b": 8.529, "c": 4.758}, "sites": [["Al", "8d", 0.131, 0.082, 0.093], ["Ge", "4c", 0.4399, 0.25, 0.9003], ["O", "4c", 0.0345, 0.25, 0.2786], ["O", "4c", 0.2462, 0.25, 0.9563], ["O", "8d", 0.0088, 0.5838, 0.2063], ["F", "8d", 0.249, 0.5534, 0.8959]], "relaxed_in": "r²SCAN", "starting_structure": "a measured one from the Crystallography Open Database", "slab": {"atoms": 108, "thickness_A": 27.0, "surface_cell": {"a": 4.76, "b": 8.53, "gamma": 90.0}}}, "values": {"surface_energy_J_per_m2": 1.8, "ionisation_energy_eV": 10.38, "electron_affinity_eV": 5.15, "ionisation_energy_hse06_eV": 11.31, "electron_affinity_hse06_eV": 4.84, "gap_at_face_eV": 3.75, "filled_surface_states_above_valence_top_eV": 1.48, "tensile_surface_stress_averaged_over_directions_N_per_m": 0.0, "outer_atoms_move_out_from_slab_middle_A": {"O": -0.12, "F": {"least": -0.06, "greatest": 0.33}}}, "ground_state": {"method": "r²SCAN", "program": "dft", "energy_above_hull_meV_per_atom": 0, "magnetic_order": "none"}, "notes_on_the_results": {"notes": ["Relaxing forms new Ge–F bonds of 1.70 Å.", "It moves F atoms by up to 2.5 Å, so the values are of a face that has rearranged, and may no longer end as it was cut.", "The face's states suggest that broken Ge–O bonds are left dangling, and a face that rebonds can have a far lower energy and other band edges.", "Another cut of this face gives 1.84 J/m²."]}, "run_times": {"this_property": ["The learned potential PET-OMat, first guess at the structure, which DFT may not use (36 atoms): 8 s on 4 vCPUs (Intel Xeon).", "The learned potential PET-OMat, screening and relaxations of candidate slabs, 4 runs: from 2.0 min (at most 128 atoms, 1 face) to 13 min (at most 200 atoms, 6 faces) on 16 vCPUs (Intel Xeon), summing to 28 min.", "r²SCAN relaxation in a fixed cell, 8 runs (8 k-points, cell with vacuum): from 23 s (72 atoms, 5 steps) to 49 s (108 atoms, 5 steps) on 16 vCPUs (AMD EPYC), summing to 4.5 min.", "r²SCAN single point, 12 runs (cell with vacuum): from 10 s (72 atoms, 3 k-points) to 47 s (108 atoms, 15 k-points) on 16 vCPUs (AMD EPYC), summing to 4.3 min.", "r²SCAN single point, 3 runs (36 atoms): from 14 s (45 k-points) to 21 s (40 k-points) on 4 vCPUs (AMD EPYC), summing to 53 s.", "r²SCAN single point with band energies, 4 runs (108 atoms, bands at 22 k-points, cell with vacuum): from 58 s to 1.7 min (both of those: 15 k-points) on 16 vCPUs (AMD EPYC), summing to 5.0 min.", "r²SCAN single point with band energies, 2 runs (36 atoms, bands at 1 k-point): 15 s (16 k-points) and 19 s (45 k-points) on 4 vCPUs (AMD EPYC).", "HSE06 single point (36 atoms, 16 k-points): 24 s on 16 vCPUs (AMD EPYC).", "HSE06 single point, 4 runs (72 atoms, cell with vacuum): from 60 s to 91 s (both of those: 6 k-points) on 16 vCPUs (AMD EPYC), summing to 4.7 min.", "Together these used 13 vCPU-hours.", "These runs were for 4 cuts of its faces together."]}}